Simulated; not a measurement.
{"formula": "Cu3(CO3)2(OH)2", "space_group": "P2_1/c", "property": "band gap", "method": {"name": "HSE06, without phonons or spin–orbit coupling", "program": "dft", "known_error": "In our tests on nine magnetic oxides of copper, HSE06's gap was always wider than the measured one, by 1.4 eV on average."}, "notes": ["The least direct gap is taken within one spin.", "HSE06's band edges were sought on its k-mesh, at points where the ground state's bands lie at or near their edges, and where its own levels pointed to a narrower gap. So a place that symmetry doesn't fix is usually taken from those bands, and is only rough.", "Excitations within a partly filled d shell can absorb light far below this gap.", "Coordinates of k are in the reciprocal axes of the conventional cell.", "The remaining notes are on the crystal's structure and ground state.", "r²SCAN can choose the wrong magnetic order, or give one to a crystal that really has none."], "caution": "The crystal's structure or ground state is in some doubt; see the notes after the results.", "values": {"band_gap_eV": 3.85, "gap_type": "between opposite spins", "valence_top_at": "zone-boundary point k = (0, 0, 0.5)", "conduction_bottom_at": "near k = (0.5, 0.43, −0.5)", "least_direct_gap_eV": 3.98, "least_direct_gap_at": "Γ", "sizes_of_the_largest_moments_within_atomic_spheres_μB": {"Cu": 0.76}}, "structure": {"cell": {"a": 4.998, "b": 5.87, "c": 10.381, "beta": 92.6}, "sites": [["Cu", "2a", 0, 0, 0], ["Cu", "4e", 0.2528, -0.0003, 0.5838], ["H", "4e", 0.1786, 0.7003, 0.8718], ["C", "4e", 0.3315, 0.1946, 0.8185], ["O", "4e", 0.07, 0.6878, 0.9471], ["O", "4e", 0.1071, 0.0917, 0.8317], ["O", "4e", 0.433, 0.1996, 0.7077], ["O", "4e", 0.4505, 0.2103, 0.4168]], "relaxed_in": "r²SCAN", "starting_structure": "a measured one from the Crystallography Open Database"}, "ground_state": {"method": "r²SCAN", "program": "dft", "energy_above_hull_meV_per_atom": 0, "band_gap_eV": 1.41, "magnetic_order": "ferrimagnetic", "kind_of_order_is_decided_in_this_method": false}, "notes_on_the_results": {"notes": ["The valence top is in the majority spin, and the conduction bottom in the other.", "The remaining notes are on the crystal's structure and ground state.", "The magnetic order is undecided, since the lowest states are too close to rank with confidence.", "The gap depends on the order: in r²SCAN and on the same k-points, another state, with opposed spins and no net moment, has a gap that is 0.10 eV wider.", "In its magnetic order, a distortion shifts atoms by up to 0.01 Å, which is averaged out in the structure that is given."]}, "run_times": {"this_property": ["HSE06 single point with band energies (30 atoms, 30 k-points, bands at 10 k-points, spin-polarised): 2.8 min on 16 vCPUs (AMD EPYC)."]}}